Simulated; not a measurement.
{"formula": "Pr6Mg23C", "space_group": "Fm-3m", "property": "plasma frequency and Fermi velocity", "method": {"name": "r²SCAN", "program": "Our DFT code and BoltzTraP2 26.3.1", "known_error": "In our tests on 28 metals, its plasma frequencies missed the measured ones by 13% in the median and were mostly too high, most of all in the magnets Fe and FeSn, at 1.7 and 2.6 times the measured."}, "notes": ["BoltzTraP2 interpolated the bands from 35 irreducible k-points. The sums over the Fermi surface are at 300 K, without spin–orbit coupling. The plasma frequency is Drude's, unscreened. All electrons are taken to have one mean free path λ, which isn't calculated. Correlations that make electrons heavier are left out.", "The remaining notes are on the crystal's structure and ground state.", "Pr is calculated as trivalent, with its 4f electrons held in the core, so their moment and levels are left out. Its PAW file is pslibrary's, regenerated with an added f projector that was set by agreement with VASP."], "structure": {"cell": {"a": 14.433}, "sites": [["Pr", "24e", 0.3157, 0, 0], ["Mg", "4a", 0, 0, 0], ["Mg", "24d", 0, 0.25, 0.25], ["Mg", "32f", 0.1207, 0.1207, 0.1207], ["Mg", "32f", 0.328, 0.328, 0.328], ["C", "4b", 0.5, 0.5, 0.5]], "relaxed_in": "r²SCAN", "starting_structure": "a measured one from the Crystallography Open Database"}, "values": {"plasma_frequency_eV": 1.69, "rms_fermi_velocity_1e5_m_per_s": 2.06, "resistivity_times_mean_free_path_1e-16_ohm_m2": 40.7}, "ground_state": {"method": "r²SCAN", "program": "our DFT code", "energy_above_hull_meV_per_atom": 0, "magnetic_order_without_4f_moments": "none"}, "notes_on_the_results": {"notes": ["On their own k-mesh, these sums have 0.65 states per eV and atom at the Fermi level."]}, "run_times": {"this_property": ["Our DFT code, r²SCAN single point with band energies, 5 runs (30 atoms, 4×4×4 k-mesh): from 12 s (bands at 10 k-points) to 81 s (bands at 320 k-points) on 16 vCPUs (AMD EPYC), summing to 3.5 min.", "BoltzTraP2, band interpolation and Boltzmann transport, 3 runs (30 atoms, 12 bands): from 3 s (10 irreducible k-points) to 4 s (35 irreducible k-points) on 4 vCPUs (AMD EPYC), summing to 10 s.", "Together these used 56 vCPU-minutes."]}}